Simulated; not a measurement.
{"formula": "Pb4MnS5", "space_group": "I4", "property": "effective masses", "method": {"name": "r²SCAN+rVV10 without spin–orbit coupling or phonons, as the bare bands' conductivity masses, averaged over each edge's carriers at 300 K", "program": "The DFT code and BoltzTraP2 26.3.1", "known_error": "We have no test on magnets, whose masses depend strongly on the functional."}, "notes": ["A carrier's mass is the harmonic mean over directions.", "The distance to the next band is the least at one k-point, among the states within 0.1 eV of the edge.", "The masses are averaged over magnetic domains.", "Spin–orbit coupling on its heavy atoms can change the masses markedly.", "The moments are held in their order, which a real crystal may have lost at 300 K. Another order, even of nearly the same energy, can halve or double a heavy mass.", "The remaining notes are on the crystal's structure and ground state.", "Without spin–orbit coupling, the gap in r²SCAN+rVV10 of a compound of Pb, Bi or Po can be far wider than the real one, as it is in PbTe and Bi₂Te₃.", "With spin–orbit coupling a gap in r²SCAN+rVV10 is usually too narrow, so it needn't be nearer the real one than the gap without.", "r²SCAN+rVV10 can choose the wrong magnetic order, or give one to a crystal that really has none."], "caution": "The crystal's structure or ground state is in some doubt; see the notes after the results.", "structure": {"cell": {"a": 9.136, "c": 5.895}, "sites": [["Pb", "8c", 0.1004, 0.2984, 0], ["Mn", "2a", 0, 0, 0.461], ["S", "2a", 0, 0, 0.0325], ["S", "8c", 0.0972, 0.2659, 0.5088]], "relaxed_in": "r²SCAN+rVV10", "starting_structure": "a calculated one from the Alexandria database"}, "values": {"electron_mass_mₑ": 0.29, "electron_masses_by_direction_mₑ": {"in the ab plane": 0.32, "along c": 0.25}, "electron_density_of_states_mass_mₑ": 0.75, "effective_density_of_conduction_states_at_300_K_per_cm3": 1.6e+19, "distance_to_the_next_conduction_band_of_its_spin_eV": 0.62, "hole_mass_mₑ": 0.55, "hole_masses_by_direction_mₑ": {"in the ab plane": 0.47, "along c": 0.84}, "hole_density_of_states_mass_mₑ": 1.7, "effective_density_of_valence_states_at_300_K_per_cm3": 5.6e+19, "distance_to_the_next_valence_band_of_its_spin_eV": 0.09}, "ground_state": {"method": "r²SCAN+rVV10", "program": "dft", "energy_above_hull_meV_per_atom": 38, "magnetic_order": "antiferromagnetic"}, "notes_on_the_results": {"notes": ["The magnetic cell is twice as large as the crystal's primitive cell. That folds the bands, so the next band can be the same one, brought from another wavevector.", "The remaining notes are on the crystal's structure and ground state.", "A non-collinear magnetic order, of which none was calculated, is likely to be lower."]}, "run_times": {"this_property": ["r²SCAN+rVV10 single point with band energies, 6 runs (20 atoms, 96 k-points, spin-polarised): from 22 s (bands at 1 k-point) to 5.6 min (bands at 320 k-points) on 16 vCPUs, summing to 21 min.", "BoltzTraP2, band interpolation and Boltzmann transport (20 atoms, 8 bands, 549 irreducible k-points): 6 s on 4 vCPUs (AMD EPYC).", "Together these used 5.7 vCPU-hours."]}}